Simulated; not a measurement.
{"formula": "SmNbO4", "space_group": "C2/c", "property": "relaxed structure and ground state", "method": {"name": "revPBE+D3", "program": "our DFT code", "in_general": "The crystal is relaxed with density functional theory in our DFT code, a plane-wave PAW code, using revPBE+D3, with spin. That is revPBE, a GGA functional, with the D3(BJ) correction for dispersion forces. DFT starts from a learned potential's guess (PET-MAD or PET-OMat) where that lies near the starting structure, and from the starting structure too where the guess goes far. A few collinear magnetic orders are tried wherever a moment survives, and the relaxation keeps the starting symmetry unless such an order lowers it. All this is at 0 K, for perfectly ordered crystals, without zero-point energy, spin–orbit coupling or a Hubbard U.", "caveats": ["Holding 4f in the core can leave false steps in formation energy against La and Lu, which keep it in the valence. We haven't measured them in revPBE+D3. A frozen 4f shell overstates the lanthanides' contraction. In our r²SCAN tests against measured cells, insulators' volumes were typically 2% too large with Pr or Nd and 1 to 2% too small with Dy to Tm, against 0.5% too large with Y, La or Lu.", "Our PAW files hold the 4f electrons of Sm in the core, as those of a trivalent ion, so its 4f moments and levels are left out unless a method treats that shell by name."]}, "notes": ["Sm is calculated as trivalent, with its 4f electrons held in the core, so their moment and levels are left out. Its PAW file is pslibrary's, regenerated by Quantum ESPRESSO 7.5's atomic code with an added f projector that was set by agreement with VASP.", "Holding 4f in the core can leave false steps in formation energy against La and Lu, which keep it in the valence. We haven't measured them in revPBE+D3. A frozen 4f shell overstates the lanthanides' contraction. In our r²SCAN tests against measured cells, insulators' volumes were typically 2% too large with Pr or Nd and 1 to 2% too small with Dy to Tm, against 0.5% too large with Y, La or Lu."], "structure": {"cell": {"a": 7.234, "b": 11.235, "c": 5.167, "beta": 131.95}, "sites": [["Sm", "4e", 0, 0.128, 0.25], ["Nb", "4e", 0, 0.6092, 0.25], ["O", "8f", 0.1562, 0.291, 0.6602], ["O", "8f", 0.246, 0.4664, 0.1907]], "relaxed_in": "revPBE+D3", "starting_structure": "a calculated one from the Materials Project", "before_relaxation": {"space_group": "C2/c", "cell": {"a": 7.21, "b": 11.226, "c": 5.167, "beta": 131.41}, "sites": [["Sm", "4e", 0, 0.1289, 0.25], ["Nb", "4e", 0, 0.606, 0.25], ["O", "8f", 0.1562, 0.2908, 0.6606], ["O", "8f", 0.2443, 0.4679, 0.1991]]}}, "values": {"volume_Å3_per_atom": 13.01, "density_g_per_cm3": 6.53, "formation_energy_eV_per_atom": -3.068, "band_gap_eV": 3.79, "least_direct_gap_eV": 3.85, "magnetic_order_without_4f_moments": "none"}, "notes_on_the_results": {"notes": ["Relaxed SmNbO₄: space group C2/c, 12 atoms in the primitive cell, 13.01 Å³ per atom, 6.53 g/cm³", "Neighbours: Sm has 8 O at 2.39 to 2.45 Å [SmO₈ triangular dodecahedron]. Nb has 6 O (2 at 1.86, 2 at 1.91 and 2 at 2.56 Å) [NbO₄ tetrahedron, angles 102 to 127°; 2 more O at 3.08 Å]. O1 has 1 Nb at 1.86 Å and 2 Sm at 2.39 and 2.43 Å. O2 has 2 Nb at 1.91 and 2.56 Å and 2 Sm at 2.40 and 2.45 Å. The shortest Nb–Nb distance is 3.56 Å, Sm–Nb 3.62 Å and Sm–Sm 3.84 Å.", "Formation energy: −3.068 eV per atom, from rhombohedral Sm (space group R-3m), bcc Nb (space group Im-3m) and O₂ molecules.", "Magnetism: no moments survive from a start with parallel spins. Sm's 4f moment is left out, since its 4f electrons are held in the core.", "Band gap (revPBE+D3): 3.79 eV, indirect, from Γ to the zone-boundary point k = (0, 1, 0). The least direct gap is 3.85 eV, at the zone-boundary point k = (0, 1, 0). Here k is in the reciprocal axes of the conventional cell."]}, "run_times": {"this_calculation": ["The learned potential PET-OMat, first guess at the structure, which DFT may not use (12 atoms): 9 s on 4 vCPUs (AMD EPYC).", "Our DFT code, revPBE+D3 single point, 2 runs (12 atoms): 6 s (60 k-points, spin-polarised) and 6 s (245 k-points) on 4 vCPUs (AMD EPYC).", "Our DFT code, revPBE+D3 relaxation (12 atoms, 60 k-points, 10 steps): 23 s on 4 vCPUs (AMD EPYC).", "Our DFT code, revPBE+D3 single point with band energies, 2 runs (12 atoms, 60 k-points): 3 s (bands at 10 k-points) and 8 s (bands at 111 k-points) on 4 vCPUs (AMD EPYC).", "s-dftd3, D3 dispersion energies at several volumes (12 atoms): 1 s on 4 vCPUs (Intel Xeon).", "Together these used 3.7 vCPU-minutes."]}}